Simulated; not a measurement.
{"fragment": "B", "formula": "B", "face": "Al₃Sc(111)", "about": "Part of a survey of atoms and small clusters of C, B, Si and P, some with N or O, which a precursor or co-reactant might leave in the thermal atomic layer deposition of Al3Sc on itself. The slab was cut from the crystal at rev-vdW-DF2's lattice (a = 4.094 Å), and is 7.3 Å thick, with its lowest 50% of atoms held and Al and Sc outermost. In rev-vdW-DF2 it had the lowest surface energy of 9 endings of 5 low-index faces that aren't polar, each in its smallest cell, at chemical potentials midway between those of the film's equilibria with its two neighbouring solids. In rev-vdW-DF2's tests of this slab with Cl, CO and an adatom, a finer k-mesh than the energies' moved an energy of adsorption by up to 0.03 eV (2.3%), a wider cell (where the site was the same) by 0.04 eV (2.8%), and more held layers by 0.11 eV (7.6%), where the percentages are of those energies' mean size.", "method": "Plane-wave PAW DFT. rev-vdW-DF2 made the structures and vibrations, from starts that learned potentials proposed, and r²SCAN+rVV10, optB88-vdW and RPBE are single points on those structures. optB88-vdW is close kin to rev-vdW-DF2, so their agreement shows little, and RPBE has no dispersion, so it binds large fragments too weakly. A star marks what is adsorbed. Each fragment is alone in its cell on a clean face, where a film that grows is crowded and rough. Energies are electronic, with no zero-point energy unless they say so. The slab is Al48Sc16, with its lowest 32 atoms held, in a cell of 1.16 nm² by 22.5 Å, with a dipole correction. Its k-mesh is 2×2 shifted for structures and 3×3 shifted for energies, which are extrapolated from a Gaussian smearing of 0.2 eV. Each energy had a search for lower electronic states. rev-vdW-DF2's also tested for a magnet, and the other methods have spin only where it found one. Free molecules and solids were relaxed in rev-vdW-DF2 too, in cells and meshes of their own, and each method has one cutoff for them and the slab. Atoms count as bonded within 1.22 times the sum of their covalent radii plus 0.1 Å, and hollows of different stacking aren't told apart. Wavenumbers are with the slab held still, so by the reduced mass the stretch of a bond to one of its atoms is too low, by up to about half where that atom is much the lighter.", "search": "The learned potential PET-MAD relaxed 32 starts, which were made by docking it at random sites. Another learned potential relaxed 48 more starts. DFT relaxed 2 of the proposed structures.", "known_errors": ["Against 9 binding energies of H, O and small molecules on Ru, Rh and Ir, derived from measurements, the mean absolute error was 0.33 eV (29% of the mean size) in rev-vdW-DF2, 0.49 (43%) in r²SCAN+rVV10, 0.33 (29%) in optB88-vdW and 0.29 (25%) in RPBE. In rev-vdW-DF2, all of them were too strong. RPBE's error is mostly that of NH₃ and two alkanes, which it binds too weakly or not at all. In rev-vdW-DF2, 7 differences between them of over 0.2 eV (0.61 on average) were 25% off, and 100% had the right sign. So rev-vdW-DF2 missed our pass mark (0.2 eV and 25%, with differences under 50% off and 85% right in sign). Trends between faces are barely tested. No measured case had a halogen, a precursor or a large ligand, or was on Mo or a compound.", "No measured case had B, Si, P, a bare cluster or a C–C scission, and the error in an energy of formation grows with each atom.", "A random 75 early fragments were searched again, about three times as hard and from another seed. In rev-vdW-DF2 that found a state over 0.1 eV lower (3% of a mean formation energy) in 6 of them, by at most 0.8 eV. The larger ones among them had had about 50 to 65 starts on PET-MAD, where later ones have 112."], "formation_energy_eV": {"reaction": "BH3(g) → B* + 1.5 H2(g)", "rev-vdW-DF2": -0.33, "r²SCAN+rVV10": -0.3, "optB88-vdW": -0.26, "RPBE": -0.06, "range": "0.27 eV, 114% of their mean size (0.07 eV without RPBE)", "signs": "agree"}, "in_rev-vdW-DF2": {"bonded": "B to 5 Al and 3 Sc", "bonds_to_the_slab_Å": {"B1–Al(s)": [2.12, 2.29, 2.3, 2.44, 2.47], "B1–Sc(s)": [2.64, 2.79, 2.82]}, "bader_charge_e": -2.52, "work_function_eV": {"clean": 4.43, "with_it": 4.44}, "d_band_centre_of_the_bonded_atoms_when_clean_eV": 1.94, "largest_move_of_a_slab_atom_Å": 1.28, "wavenumbers_cm-1": "263 274 525", "poses_and_their_eV_above_it_on_the_structures_mesh": [["B to 5 Al and 3 Sc", 0.0], ["B to 3 Al and 1 Sc", 0.09]], "structure_Å": "B1 0.00 0.00 -0.75; Sc(s) -1.81 -1.06 -2.36; Al(s) 1.05 -1.02 -2.51; Al(s) -0.35 1.40 -2.52; Sc(s) 0.87 -2.62 -0.18; Sc(s) -1.82 2.03 -0.18; Al(s) 1.03 2.12 -0.10; Al(s) 2.38 -0.19 -0.10; Al(s) -1.15 -0.69 0.90"}, "doubts": ["Some of these results are doubtful; see the notes after them."], "notes_on_the_results": {"doubts": ["It moves an atom of the slab by 1.28 Å, so it doesn't simply lie on the face as that was cut.", "It has an atom of B sunk below the slab's outer ones, and lies 0.09 eV in rev-vdW-DF2 under its lowest pose without that. Sites under a face weren't sought, so another face's or fragment's may have been missed."]}, "run_times": ["a search for a fragment's poses with the learned potential PET-MAD (65 atoms): 101 s on 16 vCPUs (AMD EPYC).", "relaxations with a learned potential, and not DFT (65 atoms): 5 s on one shared H100.", "rev-vdW-DF2 relaxation of a slab, 3 runs (64 to 65 atoms): 17 to 110 s each on 16 vCPUs (AMD EPYC, Intel Xeon).", "rev-vdW-DF2 single point on a slab, with a search for lower electronic states, 4 runs (64 to 65 atoms): 12 to 391 s each on 16 vCPUs (AMD EPYC, Intel Xeon).", "r²SCAN+rVV10 single point on a slab, with a search for lower electronic states, 2 runs (64 to 65 atoms): 69 to 120 s each on 16 vCPUs (AMD EPYC, Intel Xeon).", "optB88-vdW single point on a slab, with a search for lower electronic states, 2 runs (64 to 65 atoms): 29 to 56 s each on 16 vCPUs (AMD EPYC, Intel Xeon).", "RPBE single point on a slab, with a search for lower electronic states, 2 runs (64 to 65 atoms): 25 to 29 s each on 16 vCPUs (AMD EPYC, Intel Xeon).", "rev-vdW-DF2 force constants of an adsorbate by finite differences in the DFT code (65 atoms): 51 s on 16 vCPUs (AMD EPYC)."]}